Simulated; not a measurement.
{"formula": "RuPdAs6", "space_group": "C2/m", "property": "band gap", "method": {"name": "HSE06, without phonons or spin–orbit coupling", "program": "dft", "known_error": "In our tests HSE06 closed several narrow gaps, of up to 0.3 eV, and an optical one of 0.75 eV. A zero can also be false where the real crystal has a lower symmetry."}, "caution": "The crystal's structure or ground state is in some doubt; see the notes after the results.", "structure": {"cell": {"a": 12.101, "b": 8.556, "c": 8.555, "beta": 135.06}, "sites": [["Ru", "4e", 0.25, 0.25, 0], ["Pd", "4f", 0.25, 0.25, 0.5], ["As", "4i", 0.1441, 0, 0.5002], ["As", "4i", 0.1463, 0, 0.8044], ["As", "8j", 0.0051, 0.3495, 0.86], ["As", "8j", 0.1505, 0.3546, 0.6555]], "relaxed_in": "r²SCAN", "starting_structure": "a guess, made by putting other elements into another crystal's structure, and relaxing or resizing it with learned potentials"}, "values": {"band_gap_eV": 0.0}, "ground_state": {"method": "r²SCAN", "program": "dft", "energy_above_hull_meV_per_atom": 0, "band_gap_eV": 0.0, "magnetic_order": "none"}, "notes_on_the_results": {"notes": ["The valence and conduction bands overlap, by at least 0.08 eV.", "The remaining notes are on the crystal's structure and ground state.", "The ground state's bands, in r²SCAN, touch or overlap only slightly, and that functional can close a real gap."]}, "run_times": {"this_property": ["HSE06 single point with band energies (16 atoms, 60 k-points, bands at 7 k-points): 55 s on 16 vCPUs (AMD EPYC)."]}}